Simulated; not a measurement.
{"formula": "KCdF3", "space_group": "Pnma", "property": "shifts of the vibrations at Γ with pressure", "method": {"name": "harmonic modes at Γ, from force constants by perturbation theory in r²SCAN, in cells with 2% less and more volume, with the shape and atoms relaxed", "program": "The DFT code, with our own scripts for the modes and their slopes", "known_error": "In our tests on 14 insulators without moments, half of 62 measured slopes, all under 10 cm⁻¹ per GPa, were met within 0.4, and nine in ten within 1.1."}, "notes": ["A Grüneisen parameter is −d ln ν/d ln V, and a slope is that times the frequency over the bulk modulus, both at zero pressure and 0 K.", "In our tests, two codes' Grüneisen parameters differed by up to 0.15 for lines above 170 cm⁻¹, and mostly by up to 0.4 for those from 90 to 150, and none under 90 was compared. For a line near 90 cm⁻¹ that pressure softens fast, they were −5.9 and −4.4.", "Polar modes are taken at their transverse frequencies.", "The remaining notes are on the crystal's structure and ground state.", "The gap of a halide in r²SCAN is typically 25 to 35% too narrow, by our tests."], "structure": {"cell": {"a": 6.178, "b": 8.636, "c": 6.064}, "sites": [["K", "4c", 0.0438, 0.25, 0.4895], ["Cd", "4a", 0, 0, 0], ["F", "4c", 0.4753, 0.25, 0.5794], ["F", "8d", 0.2081, 0.5418, 0.7064]], "relaxed_in": "r²SCAN", "starting_structure": "a measured one from the Crystallography Open Database"}, "values": {"highest_mode_slope_cm-1_per_GPa": 8.6, "highest_mode_gruneisen_parameter": 1.07, "least_gruneisen_parameter_of_modes_from_50_cm-1": -0.9, "modes": [{"frequency_cm-1": 66, "symmetry": "Ag", "allowed_in": "Raman", "gruneisen_parameter": 4.1, "slope_cm-1_per_GPa": 4.5, "kinetic_energy_and_motion": "F 92%"}, {"frequency_cm-1": 79, "symmetry": "Au", "allowed_in": "neither Raman nor infrared", "gruneisen_parameter": -0.9, "slope_cm-1_per_GPa": -1.2, "kinetic_energy_and_motion": "Cd 89%"}, {"frequency_cm-1": 93, "symmetry": "Ag", "allowed_in": "Raman", "gruneisen_parameter": 1.6, "slope_cm-1_per_GPa": 2.5, "kinetic_energy_and_motion": "K 83%, F 17%"}, {"frequency_cm-1": 135, "symmetry": "Ag", "allowed_in": "Raman", "gruneisen_parameter": 1.5, "slope_cm-1_per_GPa": 3.5, "kinetic_energy_and_motion": "F 99%"}, {"frequency_cm-1": 144, "symmetry": "Ag", "allowed_in": "Raman", "gruneisen_parameter": 2.6, "slope_cm-1_per_GPa": 6.2, "kinetic_energy_and_motion": "K 88%"}, {"frequency_cm-1": 178, "symmetry": "Ag", "allowed_in": "Raman", "gruneisen_parameter": 3.84, "slope_cm-1_per_GPa": 11.5, "kinetic_energy_and_motion": "F 81%, K 19%"}, {"frequency_cm-1": 212, "symmetry": "Ag", "allowed_in": "Raman", "gruneisen_parameter": 1.59, "slope_cm-1_per_GPa": 5.7, "kinetic_energy_and_motion": "F 99%"}, {"frequency_cm-1": 300, "symmetry": "Ag", "allowed_in": "Raman", "gruneisen_parameter": 2.09, "slope_cm-1_per_GPa": 10.5, "kinetic_energy_and_motion": "F 100%; stretches Cd–F"}, {"frequency_cm-1": 453, "symmetry": "B2g", "allowed_in": "Raman", "gruneisen_parameter": 1.07, "slope_cm-1_per_GPa": 8.1, "kinetic_energy_and_motion": "F 100%; stretches Cd–F"}, {"frequency_cm-1": 478, "symmetry": "B3g", "allowed_in": "Raman", "gruneisen_parameter": 1.07, "slope_cm-1_per_GPa": 8.6, "kinetic_energy_and_motion": "F 100%; stretches Cd–F"}], "other_modes_as_cm-1_and_gruneisen_parameter": [[51, 0.1], [60, 1.6], [81, 1.9], [84, 0.0], [85, 1.1], [92, 2.8], [95, 2.0], [97, 1.9], [99, 2.0], [102, 3.1], [103, 2.1], [105, -0.3], [117, 1.5], [119, 1.8], [122, 0.4], [126, -0.2], [130, 1.8], [132, -0.8], [136, 3.1], [142, 1.4], [148, 1.3], [148, 0.9], [154, 1.7], [163, 3.1]], "bulk_modulus_GPa": 60, "percent_change_of_axes_for_1_percent_of_volume": {"a": 0.28, "b": 0.35, "c": 0.37}}, "ground_state": {"method": "r²SCAN", "program": "dft", "energy_above_hull_meV_per_atom": 0, "magnetic_order": "none"}, "notes_on_the_results": {"notes": ["23 more frequencies, from 169 to 426 cm⁻¹, aren't listed.", "A separate calculation of its harmonic spectrum, by frozen waves, found no imaginary mode at its own wavevectors."]}, "run_times": {"this_property": ["r²SCAN relaxation in a fixed cell, 6 runs (20 atoms, 108 k-points): from 17 s (1 step) to 73 s (5 steps) on 16 vCPUs (AMD EPYC), summing to 4.2 min.", "r²SCAN DFPT Γ-point phonons with their ground state, 3 runs (20 atoms, 36 k-points): 4.2 to 5.1 min each on 16 vCPUs, summing to 14 min.", "Together these used 4.9 vCPU-hours."]}}